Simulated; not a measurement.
{"formula": "K5NaF6", "space_group": "C2/m", "property": "effective masses", "method": {"name": "r²SCAN without spin–orbit coupling or phonons, as the bare bands' conductivity masses, averaged over each edge's carriers at 300 K", "program": "The DFT code and BoltzTraP2 26.3.1", "known_error": "We have no test on bands as narrow as its holes', whose masses depend strongly on the functional, and whose real carriers often hop as small polarons, while in our tests the electrons' masses of 12 semiconductors were 8% off HSE06's."}, "notes": ["A carrier's mass is the harmonic mean over directions.", "The distance to the next band is the least at one k-point, among the states within 0.1 eV of the edge.", "The remaining notes are on the crystal's structure and ground state.", "The gap of a halide in r²SCAN is typically 25 to 35% too narrow, by our tests."], "structure": {"cell": {"a": 6.388, "b": 11.061, "c": 6.37, "beta": 109.56}, "sites": [["K", "2a", 0, 0, 0], ["K", "4g", 0, 0.3328, 0], ["K", "4h", 0, 0.1667, 0.5], ["Na", "2d", 0, 0.5, 0.5], ["F", "4i", 0.2679, 0, 0.7359], ["F", "8j", 0.2364, 0.3435, 0.7394]], "relaxed_in": "r²SCAN", "starting_structure": "a calculated one from the Alexandria database"}, "values": {"electron_mass_mₑ": 0.56, "electron_density_of_states_mass_mₑ": 0.55, "effective_density_of_conduction_states_at_300_K_per_cm3": 1e+19, "conduction_bottom_at": "Γ", "distance_to_the_next_conduction_band_eV": 2.61, "hole_mass_mₑ": 8.8, "hole_masses_by_direction_mₑ": {"at 11° from [10−1]": 7.8, "at 11° from [101]": 9.1, "along b": 9.5}, "hole_density_of_states_mass_mₑ": 22, "effective_density_of_valence_states_at_300_K_per_cm3": 2.5e+21, "valence_top_at": "Γ", "distance_to_the_next_valence_band_eV": 0.0}, "ground_state": {"method": "r²SCAN", "program": "dft", "energy_above_hull_meV_per_atom": 24, "magnetic_order": "none"}, "notes_on_the_results": {"notes": ["The interpolation failed our checks on a uniform k-mesh of 294 points, so these masses are from one of 2,197, with any finer points near the band edges."]}, "run_times": {"this_property": ["r²SCAN single point with band energies, 17 runs (12 atoms, 36 k-points): from 4 s (bands at 88 k-points) to 30 s (bands at 1,094 k-points) on 16 vCPUs, summing to 5.0 min.", "BoltzTraP2, band interpolation and Boltzmann transport (12 atoms, 16 bands, 603 irreducible k-points): 13 s on 4 vCPUs (AMD EPYC).", "BoltzTraP2, band interpolation and Boltzmann transport, 2 runs (12 atoms, 16 bands): 27 s (1,718 irreducible k-points) and 3.7 min (4,960 irreducible k-points) on 32 vCPUs (AMD EPYC).", "Together these used 3.6 vCPU-hours."]}}